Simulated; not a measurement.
{"material": "amorphous Hf₆₇Nb₃₃ oxide", "nominal_atomic_percent": {"Hf": 21.17, "Nb": 10.43, "O": 68.4}, "how_its_cells_were_made": "The learned potential PET-MAD-S 1.6 cooled 6 melts of about 99 atoms (starting temperature 4400 to 4500 K) at 96 to 98 K/ps, with its pressure corrected to DFT's, to 45% of their starting temperature, and then to 300 K in a few ps. VASP, in r²SCAN+rVV10 without spin, then relaxed each glass's atoms and volume at 0 K. Springs kept the hot anions from pairing. So fast a quench leaves more disorder than a real glass has, and the composition may really crystallise or unmix.", "cell": "Number 5 of 6. One cell's values scatter about the glass's.", "atoms_in_the_cell": {"Hf": 20, "Nb": 12, "O": 70}, "structure": {"method": "A learned potential's quench, last relaxed in r²SCAN+rVV10 by our DFT code.", "cubic_cell_side_angstrom": 10.763, "positions_angstrom": {"Hf": [[9.11, 3.99, 1.5], [4.31, 6.49, 6.47], [7.0, 4.14, 4.15], [4.3, 10.06, 4.89], [4.08, 10.65, 10.59], [1.21, 8.47, 10.56], [3.65, 4.53, 3.79], [4.04, 8.15, 2.31], [10.7, 4.46, 4.5], [6.76, 7.18, 3.82], [6.08, 5.12, 0.95], [8.91, 7.34, 10.07], [10.08, 10.04, 7.88], [1.35, 6.05, 1.98], [1.67, 10.68, 2.9], [1.03, 8.14, 5.15], [2.99, 8.97, 7.9], [8.99, 1.38, 3.66], [5.69, 7.74, 9.85], [6.52, 9.3, 7.39]], "Nb": [[5.25, 1.95, 2.67], [5.69, 2.27, 6.52], [2.95, 5.58, 9.92], [9.07, 0.26, 0.48], [2.08, 2.8, 1.03], [6.21, 2.32, 9.97], [8.77, 2.48, 7.01], [1.25, 1.27, 5.97], [8.95, 6.91, 6.27], [9.95, 8.68, 2.43], [0.01, 4.36, 9.46], [2.4, 3.81, 7.31]], "O": [[10.06, 8.53, 6.33], [8.78, 9.06, 0.61], [4.4, 3.1, 7.4], [2.45, 7.63, 1.13], [9.65, 3.81, 6.22], [2.67, 0.66, 4.77], [1.14, 6.03, 10.39], [0.29, 3.51, 0.46], [4.53, 8.74, 6.41], [4.59, 6.22, 10.66], [3.22, 4.83, 5.76], [7.34, 8.04, 5.98], [7.1, 2.3, 3.14], [1.66, 4.43, 3.41], [0.19, 9.69, 3.97], [10.5, 8.38, 9.12], [8.96, 10.47, 2.54], [9.67, 3.05, 8.77], [7.06, 2.37, 8.16], [10.71, 6.28, 5.41], [5.4, 1.31, 0.94], [7.55, 0.83, 10.46], [2.36, 9.94, 9.66], [8.09, 5.78, 4.96], [2.12, 3.78, 9.49], [9.29, 1.93, 1.55], [7.14, 6.56, 10.7], [7.15, 3.54, 6.12], [5.1, 2.94, 4.79], [5.32, 0.44, 3.65], [5.0, 8.94, 0.58], [1.33, 3.25, 5.72], [4.83, 9.45, 8.82], [8.2, 10.36, 7.52], [7.41, 8.5, 9.08], [3.32, 10.23, 1.85], [10.33, 5.23, 2.54], [7.61, 5.23, 2.44], [8.24, 1.35, 5.52], [0.08, 1.49, 4.46], [2.85, 1.56, 0.03], [2.23, 1.9, 7.5], [7.41, 3.58, 0.4], [5.67, 6.87, 2.17], [0.61, 9.81, 1.32], [5.39, 8.67, 3.88], [2.46, 7.46, 6.49], [5.5, 0.33, 6.41], [3.43, 2.64, 2.65], [8.9, 6.42, 8.01], [9.09, 3.47, 3.69], [8.56, 7.92, 3.35], [2.71, 7.5, 9.21], [3.55, 5.35, 8.09], [10.46, 7.41, 0.96], [10.36, 1.13, 7.05], [2.79, 4.7, 1.05], [0.65, 7.48, 3.26], [4.99, 1.15, 9.26], [1.45, 9.99, 6.82], [5.09, 3.76, 10.35], [1.14, 1.66, 2.13], [5.38, 4.12, 2.64], [5.5, 7.04, 7.94], [3.23, 6.38, 3.17], [2.76, 8.98, 4.03], [9.42, 5.3, 10.46], [0.82, 4.86, 7.78], [10.16, 0.18, 9.74], [5.48, 5.79, 4.83]]}}, "density": {"method": "The volume that VASP's r²SCAN+rVV10 gave after the learned potential's quench.", "known_error": "It was 4% from the measured density (root mean square) in 45 oxide glasses and dense films.", "g_per_cm3": 7.73}, "thermal_conductivity": {"method": "Calculated by the harmonic theory of Allen and Feldman, in r²SCAN+rVV10 without spin, by our plane-wave PAW DFT code. That relaxed the cell's atoms again at its volume, to 0.003 eV/Å, and found its force constants by perturbation theory, at 500 eV and Γ. They were interpolated to 4×4×4 wavevectors, with the long-ranged forces of the Born charges. A mode's diffusivity sums its couplings to the others by the heat flux, and we gave that sum's delta function a Gaussian's standard deviation of 1.1 meV, which is four spacings of the lower half of the modes. The modes have Bose–Einstein statistics, and the structure is frozen at every temperature. Anharmonicity, the long free paths of sound waves, any electrons' heat and a film's interfaces are left out.", "known_error": "It usually reads low, and it failed its check on films. For about 55 bulk oxide glasses at room temperature, it gave a median 0.8 of the measured value, and 0.65 to 1.1 for eight in ten. About a quarter of those were measured as diffusivities, which we multiplied by our own heat capacities. For 19 oxide and nitride films the median was 0.8 too, but that range was 0.5 to 1.6, and it predicted the changes between one laboratory's films no better than assuming none. In–Zn and In–Ga–Zn oxides read 0.45 to 0.75, and no oxide of Hf or Zr could be checked. Other temperatures are nearly unchecked, and the cold values can be much lower still, as Si₃N₄'s was at 100 K.", "at_300_k_w_per_m_k": 0.874, "along_x_y_and_z_at_300_k_w_per_m_k": [0.905, 0.828, 0.889], "by_temperature_w_per_m_k": {"100 K": 0.403, "150 K": 0.574, "200 K": 0.706, "250 K": 0.803, "300 K": 0.874, "400 K": 0.964, "500 K": 1.01, "600 K": 1.05}}, "dielectric_response": {"method": "Perturbation theory in r²SCAN+rVV10 by our DFT code, on a shifted 2×2×2 mesh, with the ions' part from the harmonic modes at Γ. One soft mode can dominate that part in a cell.", "known_error": "These weren't themselves checked against measurements. In 356 oxide cells both constants were a median 2% above those of a method in VASP, whose static constant erred by about 25% against measured oxides. That one was 1.6 to 1.8 times too high for five of nine films with much La or Zr, and only 0.4 to 0.6 of the four highest measured constants, those of Nb₂O₅, SrTa₂O₆, LaLuO₃ and a bismuth borate.", "electronic_dielectric_constant": 4.77, "static_dielectric_constant": 21.0, "mean_born_charges_e": {"Hf": 5.28, "Nb": 5.89, "O": -2.52}}, "run_times": ["r²SCAN+rVV10 relaxation, perturbation theory with a field and Allen–Feldman sums in our DFT code (102 atoms): 817 s on 16 vCPUs (AMD EPYC)."]}